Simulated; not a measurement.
{"formula": "LaYIr2Al", "space_group": "Imm2", "property": "orbital make-up of the electronic states", "method": {"name": "r²SCAN, with Löwdin's projections of the states", "program": "our DFT code", "known_error": "In our tests on 61 crystals, our DFT code and VASP agreed within 0.05 eV on a centre and 1 point on a share nine times in ten, but another choice of orbitals often changes a share by 10 to 60% of itself, and typically moves a centre by 0.1 eV, or by 0.3 for an early metal's d and 0.7 for a metal's p."}, "notes": ["Our DFT code projects the states on free atoms' orbitals, made orthogonal by Löwdin's method, and our own script averages over energy, so counts and shares are approximate.", "A shell's centre is the mean energy of the middle 80% of its filled states, over all its element's atoms, and its marks are the means around their 10% and 90% points. Its count includes its share of the bonds, so a formally empty shell has one too.", "Energies are from the Fermi level, and states are counted down to −12 eV, or −17 for La 5d, Y 4d and Al 3p. A shell may have gaps between its marks, so its centre is a mean and needn't be a level. Weight in a distant band can pull a mark far out, and the centre too.", "Densities of states are of both spins, and are converged to about 5%, except beside narrow peaks and in dips. Those at the Fermi level are averaged over about 0.1 eV, so beside a steep edge they take in its tail.", "The rest of the states lies in shells that aren't named, such as most elements' outer s, or in no orbital, as between the atoms. Most metals' empty p shells aren't projected on, so their neighbours' counts and shares take in part of that weight.", "The d shells of La and Y are wide enough to take in part of the neighbours' states, so their weight in the filled states and at the Fermi level can be too high.", "The f shell of La is empty in the free atom, so its count is mixed in from other states, and its weight in the filled states and at the Fermi level depends much on the projection.", "These states are calculated without spin–orbit coupling, which would split Ir 5d."], "structure": {"cell": {"a": 4.143, "b": 5.871, "c": 8.741}, "sites": [["La", "2a", 0, 0, 0], ["Y", "2a", 0, 0, 0.3929], ["Ir", "4d", 0, 0.2537, 0.6989], ["Al", "2b", 0, 0.5, 0.1974]], "relaxed_in": "r²SCAN", "starting_structure": "a calculated one from the Open Quantum Materials Database"}, "values": {"filled_shells": {"La 5d": {"electrons_per_atom": 2.3, "centre_eV": -2.82, "lower_mark_eV": -5.3, "upper_mark_eV": -0.5}, "La 4f": {"electrons_per_atom": 0.2, "centre_eV": -2.11, "lower_mark_eV": -3.8, "upper_mark_eV": -0.4}, "Y 4d": {"electrons_per_atom": 1.9, "centre_eV": -2.7, "lower_mark_eV": -5.5, "upper_mark_eV": -0.5}, "Ir 5d": {"electrons_per_atom": 8.1, "centre_eV": -2.74, "lower_mark_eV": -4.2, "upper_mark_eV": -1.3}, "Al 3p": {"electrons_per_atom": 2.1, "centre_eV": -3.29, "lower_mark_eV": -6.2, "upper_mark_eV": -0.5}}, "states_at_the_fermi_level_per_eV_per_atom": 0.44, "mean_states_per_eV_per_atom_in_ranges_from_the_fermi_level": {"−1.5 to 0 eV": 0.57, "−0.3 to 0 eV": 0.43, "0 to 0.3 eV": 0.62, "0 to 1.5 eV": 0.73}, "shares_at_the_fermi_level_percent": {"Ir 5d": 24, "Y 4d": 24, "La 5d": 20, "Al 3p": 17, "La 4f": 2, "the rest": 13}, "states_at_the_fermi_level_per_eV_per_atom_of_its_element": {"La 5d": 0.44, "La 4f": 0.052, "Y 4d": 0.52, "Ir 5d": 0.27, "Al 3p": 0.36}}, "ground_state": {"method": "r²SCAN", "program": "our DFT code", "energy_above_hull_meV_per_atom": 28, "magnetic_order": "none"}, "notes_on_the_results": {"notes": ["Within 1.5 eV of the Fermi level the density of states, per eV and atom and averaged over about 0.1 eV, is highest (0.94) at +0.40 eV. Within 1.5 eV of the Fermi level it is lowest (0.41) at −0.10 eV."]}, "run_times": {"this_property": ["Our DFT code, r²SCAN single point with density of states (5 atoms, 11×11×11 k-mesh, 19×19×19 k-mesh for the density of states): 54 s on 16 vCPUs (AMD EPYC)."]}}